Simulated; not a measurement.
{"formula": "TeO2", "space_group": "Pbca", "property": "electronic permittivity and Born charges", "method": {"name": "HSE06 perturbation theory, with the ions held, on the structure from r²SCAN+rVV10", "program": "dft", "known_error": "In our tests of HSE06 on 19 crystals without moments, the electronic permittivity was typically 2% from the measured one, and at worst 35% too low."}, "notes": ["The indices and the reflectance, at normal incidence, hold well below the gap and above the vibrations, and the polarisability is by Clausius and Mossotti's relation. A single permittivity is a mean over directions, and the single index and the reflectance follow from the mean electronic permittivity. The principal indices are listed lowest first, and the birefringence is their spread.", "Tensors have x along a and y in the plane of a and b, and a Born tensor is that of the atom at its site's listed position, with a row for each direction of the field. An element's sites are numbered in the structure's order.", "The structure's stability wasn't tested in HSE06.", "The values leave out spin–orbit coupling.", "The remaining notes are on the crystal's structure and ground state.", "A real form can lie above another if it is made at high pressure or temperature. DFT can also misrank two forms, as r²SCAN puts rutile above anatase, and hcp Co above bcc.", "The gap in r²SCAN+rVV10 is typically 20 to 30% too narrow, by our tests."], "structure": {"cell": {"a": 5.358, "b": 5.611, "c": 12.159}, "sites": [["Te", "8c", 0.0205, 0.123, 0.1177], ["O", "8c", 0.139, 0.1697, 0.9715], ["O", "8c", 0.2137, 0.0808, 0.6666]], "relaxed_in": "r²SCAN+rVV10", "starting_structure": "a measured one from the Crystallography Open Database"}, "values": {"electronic_permittivity": 4.57, "refractive_index": 2.14, "principal_refractive_indices": [2.001, 2.117, 2.288], "birefringence": 0.287, "reflectance_below_the_gap": 0.132, "electronic_polarisability_Å3_per_formula_unit": 5.93, "electronic_permittivity_tensor": [[4.48, 0, 0], [0, 5.23, 0], [0, 0, 4.0]], "born_charges_e": [{"site": "Te", "mean": 4.5, "tensor": [[4.28, 0.66, 1.66], [-0.38, 5.46, 0.37], [0.93, 0.33, 3.77]]}, {"site": "O1", "mean": -2.08, "tensor": [[-1.88, -1.13, -0.21], [-0.78, -2.05, -0.28], [0.33, -0.4, -2.3]]}, {"site": "O2", "mean": -2.42, "tensor": [[-2.4, 1.42, 0.09], [2.22, -3.41, 0.3], [0.3, 0.1, -1.47]]}]}, "measured": ["Measured on TeO2 (alpha, tetragonal paratellurite, P41212): electronic permittivity 5.38 (single crystal, along c, 300 K, FT-IR reflectance).", "Measured: refractive index 2.18 (tellurite, orthorhombic, at 671 nm).", "Measured: size of the birefringence 0.35 (tellurite, single crystal, at 671 nm)."], "ground_state": {"method": "r²SCAN+rVV10", "program": "dft", "energy_above_hull_meV_per_atom": 7, "magnetic_order": "none"}, "notes_on_the_results": {"notes": ["The field's k-mesh was a little too coarse. So the response is corrected by two thirds of the change that r²SCAN shows from that mesh to a converged one, since HSE06's electronic permittivity changed by about that share in our tests. Uncorrected, its mean is 4.54.", "Light that passes straight through the layers has indices of 2.117 and 2.288, which differ by 0.170.", "The remaining notes are on the crystal's structure and ground state.", "The crystal lies 7 meV per atom above another structure of this formula, a measured one (COD 1530871) in space group P4_32_12, whose strongest bonds, judged by their lengths, form a three-dimensional network."]}, "run_times": {"this_property": ["HSE06 single point (24 atoms, 18 k-points): 52 s on 16 vCPUs (AMD EPYC).", "HSE06 DFPT permittivity and Born charges with their ground state (24 atoms, 18 k-points): 27 min on 16 vCPUs (AMD EPYC).", "r²SCAN DFPT permittivity and Born charges with their ground state, 2 runs (24 atoms): 85 s (18 k-points) and 2.6 min (48 k-points, 256-point k-mesh for the field's response in a reduced basis) on 16 vCPUs (AMD EPYC).", "Together these used 8.5 vCPU-hours."]}}